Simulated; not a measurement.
{"formula": "Y2Cu4Ge3Si", "space_group": "P-4m2", "property": "plasma frequency and Fermi velocity", "method": {"name": "r²SCAN", "program": "The DFT code and BoltzTraP2 26.3.1", "known_error": "In our tests on 28 metals, its plasma frequencies missed the measured ones by 13% in the median and were mostly too high, most of all in the magnets Fe and FeSn, at 1.7 and 2.6 times the measured."}, "notes": ["BoltzTraP2 interpolated the bands from 5661 irreducible k-points. The sums over the Fermi surface are at 300 K, without spin–orbit coupling. The plasma frequency is Drude's, unscreened. All electrons are taken to have one mean free path λ, which isn't calculated. Correlations that make electrons heavier are left out."], "values": {"plasma_frequency_eV": 4.68, "rms_fermi_velocity_1e5_m_per_s": 6.46, "resistivity_times_mean_free_path_1e-16_ohm_m2": 15.4, "lowest_plasma_frequency_eV": 4.31, "highest_plasma_frequency_eV": 4.86, "resistivity_times_mean_free_path_along_best_axis_1e-16_ohm_m2": 14.4, "resistivity_times_mean_free_path_along_worst_axis_1e-16_ohm_m2": 18.2}, "structure": {"cell": {"a": 4.057, "c": 10.003}, "sites": [["Y", "2g", 0, 0.5, 0.2488], ["Cu", "1a", 0, 0, 0], ["Cu", "1b", 0.5, 0.5, 0], ["Cu", "2g", 0, 0.5, 0.6297], ["Ge", "1c", 0.5, 0.5, 0.5], ["Ge", "2g", 0, 0.5, 0.8658], ["Si", "1d", 0, 0, 0.5]], "relaxed_in": "r²SCAN", "starting_structure": "a calculated one from the Alexandria database"}, "ground_state": {"method": "r²SCAN", "program": "dft", "energy_above_hull_meV_per_atom": 61, "magnetic_order": "none"}, "notes_on_the_results": {"notes": ["The plasma frequency is 4.86 eV in the ab plane and 4.31 along c, with a root mean square of 4.68. On their own k-mesh, these sums have 0.33 states per eV and atom at the Fermi level.", "The resistivity times λ is 14.4 × 10⁻¹⁶ Ω m² in the ab plane and 18.2 along c, with a harmonic mean of 15.4."]}, "run_times": {"this_property": ["r²SCAN single point with band energies (10 atoms, 256 k-points, bands at 56 k-points): 49 s on 4 vCPUs (Intel Xeon).", "r²SCAN single point with band energies, 15 runs (10 atoms, 256 k-points): from 19 s (bands at 320 k-points) to 82 s (bands at 1,132 k-points) on 16 vCPUs, summing to 10 min.", "BoltzTraP2, band interpolation and Boltzmann transport, 5 runs (10 atoms, 4 bands): from 5 s (56 irreducible k-points) to 26 s (2,023 irreducible k-points) on 4 vCPUs (Intel Xeon), summing to 52 s.", "BoltzTraP2, band interpolation and Boltzmann transport (10 atoms, 4 bands, 5,661 irreducible k-points): 2.5 min on 32 vCPUs (AMD EPYC).", "Together these used 4.2 vCPU-hours."]}}